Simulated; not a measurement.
{"formula": "SrYAu2Ga2", "space_group": "P-3m1", "property": "electric field gradients and quadrupole couplings", "method": {"name": "r²SCAN", "program": "dft", "known_error": "These runs use's own PAW data, which differ from the ground state's."}, "notes": ["The gradients are for atoms at rest. Vzz is the tensor's principal value of largest size. A coupling is the size of eQVzz/h, for the isotope's tabulated quadrupole moment Q (Stone, IAEA, INDC(NDS)-0833, 2021).", "Spin–orbit coupling is left out, which can move the gradients at and beside Au. In our tests it moved some heavy elements' by next to nothing, and Bi's in Bi₂Se₃ by over half."], "caution": "Some of these results are doubtful; see the notes after them.", "structure": {"cell": {"a": 4.578, "c": 7.576}, "sites": [["Sr", "1a", 0, 0, 0], ["Y", "1b", 0, 0, 0.5], ["Au", "2d", "1/3", "2/3", 0.2963], ["Ga", "2d", "1/3", "2/3", 0.7064]], "relaxed_in": "r²SCAN", "starting_structure": "a calculated one from the Alexandria database"}, "values": {"sites": {"Sr": {"Vzz_1e21_V_per_m2": -3.64, "asymmetry": 0.0, "isotope": "87Sr", "quadrupole_coupling_size_MHz": 26.8, "highest_NQR_line_MHz": 4.47}, "Y": {"Vzz_1e21_V_per_m2": 2.85, "asymmetry": 0.0}, "Au": {"Vzz_1e21_V_per_m2": 34.2, "asymmetry": 0.0, "Vzz_axis": "along c", "isotope": "197Au", "quadrupole_coupling_size_MHz": 452, "highest_NQR_line_MHz": 226}, "Ga": {"Vzz_1e21_V_per_m2": 13.3, "asymmetry": 0.0, "isotope": "69Ga", "quadrupole_coupling_size_MHz": 54.9, "highest_NQR_line_MHz": 27.4}}}, "ground_state": {"method": "r²SCAN", "program": "dft", "energy_above_hull_meV_per_atom": 0, "magnetic_order": "none"}, "notes_on_the_results": {"notes": ["By Löwdin's projections in the DFT code, Au's d orbitals hold 9.55 electrons, and dxy + dx²−y² − (dxz + dyz)/2 − dz² is −0.05, with z along the axis of Vzz. These counts move charge from anions to cations, so they compare only between sites with like neighbours, and to about 0.03 electron. A positive imbalance makes Vzz more positive, but uneven p orbitals, which aren't counted, often outweigh it.", "The gradient at Au is less sure than the known error says. Those of linear gold(I) were 11 to 38% too small, and those of square-planar gold(III) up to 1.9 mm/s off, most of all where the measured one is near zero.", "At Sr, Y and Ga, a coarser mesh of k-points may change the gradient by up to a quarter, or by 0.04 × 10²¹ V/m² where it is small."]}, "run_times": {"this_property": ["r²SCAN single point with electric field gradients (6 atoms, 3,564 k-points): 74 s on 4 vCPUs (Intel Xeon).", "r²SCAN single point with electric field gradients on a coarser k-mesh as a check (6 atoms, 1,728 k-points): 42 s on 4 vCPUs (Intel Xeon).", "r²SCAN single point (6 atoms, 847 k-points): 19 s on 4 vCPUs (AMD EPYC).", "Together these used 9.0 vCPU-minutes."]}}